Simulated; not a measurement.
{"formula": "Au2InGa2", "space_group": "P6_3/mmc", "property": "phonon-limited electrical resistivity", "method": {"name": "Harmonic phonons and their coupling to the electrons by linear response in PBEsol, with spin–orbit coupling, and then the Boltzmann equation, whose result our own script scales to the converged plasma energy", "program": "dft", "known_error": "In our tests on 16 heavy metals it gave 0.6 to 1.3 times the measured resistivities, and typically 0.85 times."}, "notes": ["The mesh of phonons stands for a supercell 13 Å wide. The electrons' smearing of 0.4 eV, with which the phonons were calculated, can hide a weak charge-density wave. For the sums over the Fermi surface, the phonons and their coupling were interpolated onto a much denser mesh.", "The resistivity that is given without an axis is the inverse of the conductivity's mean over directions, the mean free path is a mean too, and the plasma energy a root mean square.", "In our tests on 19 superconductors, which were without spin–orbit coupling, λ in PBEsol missed the value inferred from experiment by a factor of 1.4 on average.", "It's in PBEsol since we don't run r²SCAN's linear response with spin–orbit coupling."], "caution": "Some of these results are doubtful; see the notes after them.", "structure": {"cell": {"a": 4.224, "c": 13.046}, "sites": [["Au", "4f", "1/3", "2/3", 0.138], ["In", "2b", 0, 0, 0.25], ["Ga", "4f", "1/3", "2/3", 0.5626]], "relaxed_in": "r²SCAN", "starting_structure": "a calculated one from the Materials Project"}, "values": {"resistivity_300K_microohm_cm": 14, "resistivity_by_axis_300K_microohm_cm": {"a": 11, "c": 27}, "resistivity_rise_300K_percent_per_K": 0.35, "resistivity_77K_microohm_cm": 2.8, "resistivity_of_8nm_wire_along_best_of_three_axes_300K_microohm_cm": 22, "current_weighted_mean_free_path_300K_nm": 9.7, "drude_lifetime_300K_fs": 9.5, "electronic_thermal_conductivity_by_wiedemann_franz_300K_W_per_m_K": 53, "plasma_energy_eV": 6.1, "plasma_energy_by_axis_eV": {"a": 6.8, "c": 4.5}, "root_mean_square_fermi_speed_1e6_m_per_s": 0.89, "states_of_both_spins_at_fermi_level_per_eV_per_atom": 0.36, "electron_phonon_coupling_lambda": 0.46, "transport_electron_phonon_coupling": 0.44, "phonon_energy_below_which_half_of_the_transport_coupling_lies_meV": 8.2, "phonon_energy_below_which_half_of_the_resistivity_at_77K_lies_meV": 7.5}, "ground_state": {"method": "r²SCAN", "program": "dft", "energy_above_hull_meV_per_atom": 0, "magnetic_order": "none"}, "notes_on_the_results": {"notes": ["The values aren't for the structure given, but for the one to which it relaxes again in PBEsol without spin–orbit coupling, where its volume is 1.3% smaller.", "The density of states is averaged over much less than 0.1 eV, and a mean over that range differs from it.", "In μΩ cm, the resistivity is 1207 times the transport coupling, λ_tr, over the square of the plasma energy in eV, times 0.98 for how fully 300 K excites the phonons, and times 0.99 for the rest: the current favours the states that scatter least, and the bands change within kT of the Fermi level. The rise with temperature and the value at 77 K are by Ziman's formula, which at 77 K lay 10 to 80% above the full Boltzmann equation in our tests.", "The wire is a square one along a, the best of three directions at right angles, whose walls scatter every electron diffusely. Wires in other directions may differ: in our two tests on cubic metals, they gave up to 7% more in NiAl, and about twice as much in ReO₃.", "The mean free path isn't scaled to the converged plasma energy, and its convergence with the mesh for the Fermi surface wasn't checked. With an eighth of the points on the mesh for the Fermi surface, the resistivity comes out within 1%, and the wire's differs by under 1%. The full mesh's density of states is within 3% of the converged one. The phonons' own mesh wasn't refined. The phonons were calculated directly at none of the wavevectors that would double the primitive cell, so an instability there could be missed."]}, "run_times": {"this_property": ["PBEsol single point, 2 runs (10 atoms): 4 s (72 k-points) and 28 s (576 k-points) on 4 vCPUs (Intel Xeon).", "PBEsol relaxation, 2 runs (10 atoms): 9 s (243 k-points, 5 steps) and 18 s (576 k-points, 4 steps) on 4 vCPUs.", "PBEsol+SOC DFPT electron–phonon coupling with its ground state, Boltzmann resistivity and Eliashberg equations (10 atoms, 243 k-points, 9-point q-mesh, 4,608-point fine k- and q-mesh): 90 min on 60 vCPUs (AMD EPYC).", "Together these used 90 vCPU-hours."]}}